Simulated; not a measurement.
{"material": "amorphous SiO₂/largely crystalline HfO₂ with an oxide layer of 50% Al and 50% Tc", "family": "dipole layers between amorphous silica and largely crystalline hafnia", "design": {"dopant": "Tc", "codopant": "Al", "share": 50}, "added_cations_1e14_per_cm2": {"Al": 3.63, "Tc": 3.63}, "method": "Learned potentials made this structure. NEP89 quenched the two films, and PET-MAD relaxed them, and then, with every mass set to 25 u, melted the middle of the stack at 5000 K, held it at 3200 K for 4.5 ps, cooled it to 1400 K in 9 ps and then to 100 K, and relaxed it. r²SCAN at 500 eV (PAW, Γ point, dipole correction) then relaxed it for up to 12 steps, towards 0.12 eV/Å. Atoms tagged 0 stayed where the potentials put them, and those tagged 2 moved as one body. The undoped stacks' and crystalline oxides' values were calculated beforehand in the DFT code, with the same PAW files. A threshold shift is the vacuum step of a blank, which is the same stack with a layer of HfO₂, less this stack's. In trials with Tc alone, no chain of bonds joined the silica to the hafnia in 8 of 11 cells. The shift of such a cell is that of two separate faces with the oxide between them, and not of a bonded gate stack.", "check_against_measurements": "This method missed its check: for six elements, differences between mean shifts were 0.32 V off, where 0.25 was allowed and predicting no change gives 0.44. That supports a large change's direction, and not its size. The other quantities are unchecked. Measured with Al alone, in other stacks: +40 mV for each 10¹⁴/cm² (Suarez-Segovia et al., IEEE Electron Device Letters), and +0.12 V for 0.56 nm of its oxide (Zheng et al., IEEE Transactions on Electron Devices, 2022). No measured shift was compared for Tc.", "limits": "There is no silicon channel, gate metal or fixed charge, and the layer was put at the interface by hand. The potentials have no explicit long-range electrostatics. PET-MAD's energies favour large dipoles more than r²SCAN's do, so it probably exaggerates differences between layers. The slab's free faces can set its gap. The melt's height is fixed by an assumed volume for each oxide, which the added thickness mostly repeats.", "note": "This is one small glass. Its step scatters from glass to glass by 0.6 to 1.2 V, depending on the layer, so only the mean of many is a prediction. A state's shares are as the DFT code divides it among the atoms, and another division would give other shares.", "zero_of_the_shifts": "The blank only adds HfO₂ to HfO₂, which should shift nothing, yet its vacuum step lies 0.26 ± 0.05 V from that of the stack with no layer, for an unknown cause. So the zero of these shifts is unsure by about that much, and those from the blank were mostly more negative than the measured ones.", "left_out_of_the_mean_because": "the gap was under 0.2 eV", "r2SCAN": {"vacuum_step_hafnia_less_silica_eV": -3.042, "slab_gap_eV": 0.034, "highest_filled_state_shares": {"O": 0.94, "Si": 0.03, "Hf": 0.0, "Tc": 0.02, "Al": 0.01}, "lowest_empty_state_shares": {"O": 0.5, "Si": 0.01, "Hf": 0.02, "Tc": 0.47, "Al": 0.0}, "threshold_shift_V": 2.126, "largest_force_left_eV_per_angstrom": 0.114, "dopants": {"Al": {"effective_coordination_number": 4.27, "oxygen_bond_angstrom": 1.789, "share_of_its_oxygens_on_Si": 0.44, "share_of_its_oxygens_on_Hf": 0.56}, "Tc": {"effective_coordination_number": 4.04, "oxygen_bond_angstrom": 1.738, "share_of_its_oxygens_on_Si": 0.06, "share_of_its_oxygens_on_Hf": 0.61}}, "Si_O_Si_bridges": 43, "oxygens_on_one_Si": 10, "O_O_bonds": 0}, "structure_from_the_learned_potentials": {"cell_angstrom": [10.5, 10.5, 31.0], "elements": "O O O O O O O O O O Si O O Si O Si O Si Si Si O O Si O Si Si O O O O O O O O O Si Si Si Si O O O O Si Si Si Si O O O O O O Si O Si Si Si O Si Si O O O Si O O O O O O O O O Hf O O Hf O O O O Hf Hf O Hf Hf O O O O O O O Hf Hf Hf O O O Hf O O O O Hf O O O O O Hf Hf O O O O Hf O O O Hf Hf O O Hf Hf O O O Hf O Hf O O Hf Hf O Hf O Hf O O O O O O Tc Tc O O O Al Al O Tc O O O O Tc O O O Al O O O Al O O O", "tags": "1111110101100110011011001100011111101000000011001010110101000101010000002122121222221111211211111221122111122212122222112121221122222111112122111111111111111111111111111111", "positions_angstrom": [[1.831, 5.807, 12.494], [6.945, 2.548, 14.971], [8.564, 3.113, 12.545], [1.407, 0.392, 10.138], [10.184, 4.949, 11.212], [0.354, 3.818, 13.535], [4.453, 9.65, 7.057], [9.803, 1.078, 13.416], [8.537, 1.467, 6.609], [8.61, 7.008, 11.05], [3.406, 5.549, 12.266], [7.376, 3.233, 5.296], [0.946, 4.693, 7.298], [4.284, 2.623, 12.265], [6.777, 1.631, 17.628], [6.876, 3.673, 9.219], [5.668, 2.308, 6.821], [5.675, 0.077, 12.465], [1.69, 1.971, 10.504], [7.638, 4.477, 6.337], [7.623, 4.657, 10.244], [6.985, 2.095, 9.647], [7.037, 1.801, 6.081], [3.736, 7.984, 9.116], [10.057, 2.604, 12.78], [10.403, 10.303, 9.832], [4.227, 7.091, 6.71], [0.634, 2.072, 6.889], [2.06, 8.692, 7.191], [9.407, 10.305, 11.11], [3.17, 2.933, 15.7], [3.841, 5.769, 10.669], [5.841, 2.998, 12.066], [0.496, 2.313, 11.503], [9.881, 6.341, 13.449], [10.15, 5.696, 7.321], [7.192, 2.776, 16.527], [1.544, 3.213, 7.627], [5.978, 0.838, 9.468], [6.539, 0.26, 5.704], [0.088, 8.867, 9.023], [5.784, 6.479, 8.686], [7.687, 3.846, 7.835], [4.573, 2.698, 7.947], [5.598, 7.543, 12.668], [4.729, 6.917, 9.884], [0.469, 8.68, 7.441], [9.09, 5.178, 6.196], [5.597, 7.623, 11.03], [5.279, 3.87, 8.861], [7.261, 0.645, 12.818], [10.352, 9.984, 6.665], [3.17, 2.186, 11.143], [8.886, 10.447, 12.662], [9.738, 0.863, 8.796], [0.3, 5.272, 12.708], [5.798, 6.813, 7.079], [8.97, 5.625, 10.35], [4.536, 1.378, 8.902], [9.944, 0.983, 7.195], [3.575, 8.362, 7.527], [5.41, 9.134, 13.094], [6.461, 5.6, 6.25], [4.576, 1.15, 13.053], [6.073, 9.755, 6.92], [5.691, 0.057, 10.843], [9.519, 5.755, 8.814], [6.605, 8.215, 6.768], [3.15, 3.108, 7.286], [6.627, 10.364, 8.336], [1.504, 2.949, 9.214], [10.481, 7.232, 6.924], [4.656, 1.269, 23.887], [8.789, 5.579, 19.929], [1.154, 7.99, 25.277], [1.151, 9.244, 23.693], [8.741, 2.946, 19.638], [6.403, 5.405, 24.176], [7.423, 7.665, 20.469], [1.156, 6.518, 23.889], [6.402, 4.03, 25.646], [8.15, 9.246, 23.694], [9.903, 5.407, 24.176], [4.656, 2.738, 25.278], [6.937, 6.97, 13.282], [1.187, 3.79, 21.524], [1.082, 8.986, 21.578], [9.992, 0.875, 18.172], [8.153, 6.521, 23.886], [9.193, 5.981, 17.458], [2.781, 0.053, 22.036], [1.157, 3.992, 23.697], [9.308, 8.624, 18.654], [4.953, 7.558, 20.985], [3.08, 6.682, 20.64], [8.203, 9.192, 21.562], [2.717, 1.066, 20.163], [2.905, 1.591, 25.704], [2.903, 4.032, 25.655], [9.369, 9.644, 16.079], [9.958, 1.262, 20.389], [9.899, 1.592, 25.704], [2.906, 6.842, 25.704], [6.576, 5.181, 21.971], [4.761, 1.153, 20.718], [7.986, 7.061, 18.507], [9.905, 2.666, 21.892], [6.403, 9.282, 25.652], [8.154, 1.274, 23.878], [4.654, 6.52, 23.885], [9.812, 7.875, 21.62], [9.901, 0.156, 24.177], [6.546, 1.298, 19.59], [6.402, 6.839, 25.703], [9.904, 6.842, 25.702], [4.66, 9.245, 23.692], [4.651, 3.993, 23.695], [2.903, 0.156, 24.176], [2.866, 8.089, 22.008], [5.099, 2.984, 19.22], [1.153, 1.268, 23.893], [4.861, 3.38, 21.549], [4.655, 7.99, 25.276], [9.902, 10.414, 22.052], [2.904, 9.283, 25.645], [8.154, 2.74, 25.273], [4.539, 9.49, 21.532], [6.415, 10.066, 22.097], [8.154, 3.998, 23.691], [6.408, 1.589, 25.701], [8.153, 7.99, 25.278], [9.902, 4.033, 25.648], [6.406, 0.153, 24.176], [2.635, 5.295, 22.023], [2.987, 2.728, 21.525], [9.726, 4.271, 18.302], [8.36, 3.973, 21.444], [1.249, 9.255, 17.346], [1.154, 2.742, 25.281], [1.0, 10.353, 20.096], [2.904, 5.404, 24.181], [9.899, 9.283, 25.649], [10.016, 5.213, 22.102], [4.568, 5.059, 20.34], [8.813, 9.003, 13.26], [3.658, 4.023, 12.824], [5.888, 9.871, 19.274], [4.777, 8.796, 18.275], [10.158, 9.749, 17.542], [1.229, 7.377, 20.22], [1.152, 1.158, 15.865], [3.526, 9.56, 19.665], [6.171, 6.361, 20.72], [8.588, 7.319, 12.794], [6.296, 7.989, 17.666], [5.053, 4.568, 18.392], [0.944, 3.565, 17.31], [2.851, 1.522, 18.085], [6.746, 2.646, 21.307], [3.548, 4.832, 17.757], [2.02, 2.302, 16.728], [8.181, 0.232, 20.182], [1.124, 2.366, 19.997], [8.635, 3.357, 16.919], [10.3, 6.342, 20.714], [4.293, 6.647, 13.084], [3.876, 7.301, 18.589], [6.396, 5.761, 18.975], [7.103, 2.539, 13.204], [6.085, 4.022, 17.01], [4.166, 9.574, 16.95], [0.72, 4.913, 19.885]]}, "structure_after_r2SCAN": {"cell_angstrom": [10.5, 10.5, 31.0], "elements": "O O O O O O O O O O Si O O Si O Si O Si Si Si O O Si O Si Si O O O O O O O O O Si Si Si Si O O O O Si Si Si Si O O O O O O Si O Si Si Si O Si Si O O O Si O O O O O O O O O Hf O O Hf O O O O Hf Hf O Hf Hf O O O O O O O Hf Hf Hf O O O Hf O O O O Hf O O O O O Hf Hf O O O O Hf O O O Hf Hf O O Hf Hf O O O Hf O Hf O O Hf Hf O Hf O Hf O O O O O O Tc Tc O O O Al Al O Tc O O O O Tc O O O Al O O O Al O O O", "tags": "1111110101100110011011001100011111101000000011001010110101000101010000002122121222221111211211111221122111122212122222112121221122222111112122111111111111111111111111111111", "positions_angstrom": [[1.832, 5.798, 12.528], [6.764, 2.878, 14.572], [8.592, 3.113, 12.326], [1.394, 0.382, 10.151], [10.191, 5.005, 11.21], [0.252, 3.866, 13.549], [4.453, 9.65, 7.057], [9.764, 1.117, 13.362], [8.537, 1.467, 6.609], [8.592, 7.01, 11.053], [3.406, 5.566, 12.234], [7.376, 3.233, 5.296], [0.946, 4.693, 7.298], [4.29, 2.639, 12.144], [6.533, 2.282, 17.22], [6.876, 3.673, 9.219], [5.668, 2.308, 6.821], [5.665, 0.097, 12.439], [1.704, 1.954, 10.472], [7.638, 4.477, 6.337], [7.612, 4.677, 10.251], [7.01, 2.085, 9.633], [7.037, 1.801, 6.081], [3.736, 7.984, 9.116], [10.054, 2.624, 12.716], [10.4, 10.298, 9.809], [4.227, 7.091, 6.71], [0.634, 2.072, 6.889], [2.06, 8.692, 7.191], [9.399, 10.303, 11.085], [2.984, 3.688, 15.22], [3.826, 5.797, 10.656], [5.804, 3.023, 11.773], [0.599, 2.367, 11.543], [9.882, 6.404, 13.445], [10.15, 5.696, 7.321], [6.978, 3.332, 16.059], [1.544, 3.213, 7.627], [5.978, 0.838, 9.468], [6.539, 0.26, 5.704], [0.088, 8.867, 9.023], [5.784, 6.479, 8.686], [7.687, 3.846, 7.835], [4.573, 2.698, 7.947], [5.575, 7.571, 12.654], [4.73, 6.926, 9.863], [0.469, 8.68, 7.441], [9.09, 5.178, 6.196], [5.593, 7.628, 11.03], [5.279, 3.87, 8.861], [7.25, 0.692, 12.744], [10.352, 9.984, 6.665], [3.186, 2.136, 11.084], [8.86, 10.48, 12.608], [9.738, 0.863, 8.796], [0.285, 5.315, 12.707], [5.798, 6.813, 7.079], [8.958, 5.623, 10.323], [4.536, 1.378, 8.902], [9.944, 0.983, 7.195], [3.575, 8.362, 7.527], [5.403, 9.162, 13.104], [6.461, 5.6, 6.25], [4.632, 1.232, 13.022], [6.073, 9.755, 6.92], [5.672, 0.038, 10.832], [9.519, 5.755, 8.814], [6.605, 8.215, 6.768], [3.15, 3.108, 7.286], [6.627, 10.364, 8.336], [1.504, 2.949, 9.214], [10.481, 7.232, 6.924], [4.374, 2.0, 23.283], [8.522, 6.337, 19.314], [0.872, 8.721, 24.673], [0.869, 9.975, 23.09], [8.496, 3.715, 19.087], [6.12, 6.137, 23.573], [7.118, 8.361, 19.896], [0.874, 7.25, 23.285], [6.12, 4.762, 25.043], [7.868, 9.977, 23.09], [9.621, 6.138, 23.573], [4.373, 3.47, 24.675], [6.918, 6.987, 13.28], [0.896, 4.534, 20.938], [0.81, 9.72, 20.983], [9.733, 1.602, 17.604], [7.871, 7.252, 23.283], [8.89, 6.723, 16.855], [2.485, 0.764, 21.437], [0.874, 4.724, 23.093], [9.075, 9.321, 18.199], [4.635, 8.29, 20.256], [2.758, 7.392, 20.002], [7.927, 9.896, 20.97], [2.409, 1.818, 19.595], [2.623, 2.322, 25.1], [2.621, 4.763, 25.051], [9.01, 10.309, 15.642], [9.669, 2.011, 19.822], [9.617, 2.323, 25.1], [2.623, 7.573, 25.101], [6.264, 5.913, 21.357], [4.437, 1.913, 20.199], [7.712, 7.813, 17.916], [9.612, 3.406, 21.33], [6.121, 10.013, 25.048], [7.872, 2.005, 23.274], [4.372, 7.252, 23.281], [9.536, 8.602, 21.046], [9.619, 0.887, 23.574], [6.242, 1.939, 19.157], [6.12, 7.571, 25.1], [9.621, 7.573, 25.099], [4.377, 9.976, 23.088], [4.368, 4.725, 23.092], [2.621, 0.887, 23.573], [2.6, 8.807, 21.372], [4.837, 3.673, 18.621], [0.87, 2.0, 23.29], [4.559, 4.134, 20.992], [4.373, 8.721, 24.673], [9.62, 11.144, 21.463], [2.622, 10.014, 25.042], [7.871, 3.471, 24.669], [4.264, 10.214, 20.903], [6.142, 10.82, 21.481], [7.871, 4.729, 23.087], [6.126, 2.32, 25.098], [7.87, 8.722, 24.674], [9.62, 4.765, 25.044], [6.124, 0.885, 23.572], [2.381, 6.026, 21.423], [2.695, 3.482, 20.946], [9.467, 5.032, 17.707], [8.075, 4.712, 20.86], [0.965, 9.965, 16.768], [0.871, 3.473, 24.677], [0.701, 11.089, 19.499], [2.622, 6.135, 23.578], [9.616, 10.014, 25.045], [9.726, 5.956, 21.497], [4.283, 5.783, 19.698], [8.757, 9.042, 13.234], [3.691, 4.034, 12.734], [5.544, 10.528, 18.876], [4.441, 9.53, 17.725], [9.889, 10.451, 17.046], [0.93, 8.127, 19.618], [1.018, 1.818, 15.35], [3.186, 10.329, 19.053], [5.85, 7.071, 20.085], [8.568, 7.356, 12.792], [5.982, 8.762, 17.152], [4.848, 5.207, 17.77], [0.68, 4.302, 16.747], [2.609, 2.312, 17.562], [6.45, 3.376, 20.757], [3.36, 5.575, 17.134], [1.785, 3.05, 16.177], [7.926, 0.937, 19.601], [0.829, 3.108, 19.432], [8.367, 4.033, 16.408], [10.013, 7.092, 20.114], [4.279, 6.661, 13.087], [3.453, 8.091, 17.911], [6.132, 6.446, 18.339], [7.077, 2.602, 12.874], [5.816, 4.6, 16.396], [3.951, 10.391, 16.404], [0.466, 5.67, 19.304]]}, "run_times": ["melt and quench of 2 cells with the learned potential PET-MAD, 64 runs (172 atoms): 3,551 to 6,414 s each on 4 vCPUs (AMD EPYC, Intel Xeon).", "r²SCAN relaxation, 128 runs (172 atoms): 168 to 1,793 s each on 16 vCPUs (AMD EPYC, Intel Xeon).", "HSE06 single point, 2 runs (172 atoms): 1,101 to 1,253 s each on 16 vCPUs (AMD EPYC, Intel Xeon)."]}